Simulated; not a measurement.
{"film": "amorphous InGaZnO₄ (cooled at 3 K/ps)", "defect": "one added F", "series": "Added F atoms in amorphous InGaZnO₄ (cooled at 3 K/ps), from site to site", "method": "Plane-wave PAW DFT in our DFT code, at the one k-point (¼, ¼, ¼) and at the film's own fixed lattice. r²SCAN found the structures, with the middle of a smooth cutoff at 330 eV in the searches and then at 540 eV. HSE06, DD-PBE0 and HISS are single points at those structures, at 510 eV. DD-PBE0 has 1/ε∞ = 0.275 of exact exchange, by the film's calculated ε∞, and HISS is a double range-separated hybrid. An even number of electrons was relaxed without spin, and then tested for a lower magnetic state in r²SCAN, but not in the hybrids. \"HSE06, relaxed\" is no single point, but has each structure converged again in HSE06. At each charge DFT relaxed starting structures about the site. Where a first round of those gave a form of the wanted sort, with an even number of electrons, a learned potential proposed more. The lowest form of that sort was taken, which needn't be the lowest in the cell. Where hops were searched, it then settled, step by step, into any lower minimum that it reaches with its charge kept, either over less than 0.2 eV or, if that minimum is no hop away, by a way no higher than its lowest hop. The film wasn't annealed about it. Only the ion F⁻ was searched, between the film's atoms or in the place of an O that it pushes out. The first starts lay within about 3.5 Å of the chosen O, and were followed wherever they relaxed to. A formation energy has the Fermi level at the same method's conduction edge, counts F from ½F₂ at rest, and has Kumagai and Oba's correction for a charge's images. The edges are from a 2×2×2 mesh through Γ. Electrons that spread over more than a quarter of the atoms are the band's, and give no value. Atoms' charges and spins, lengths and harmonic wavenumbers are r²SCAN's, the last with all but the defect's own atoms held. A free energy adds the ideal gases, those atoms' modes and an O₂'s spin states, less the chosen O's three modes for each O of the film that those atoms include or replace, and no other change in the film's vibrations or edges. To see whether the glass itself had relaxed, each of r²SCAN's forms was undone and relaxed, which can miss a gain. A form one hop away wasn't, and may include one. It's the end of a hop that was recorded, and others may end lower. In, Ga and Zn count as bonded to O, F or N within 2.65, 2.35 and 2.5 Å, and to Cl within 0.35 more. Two anions are bonded within 2.1 Å, or 2.3 with Cl. A metal's count of O leaves out an added O₂. Its bond to O is broken or made if it passes that length by 0.15 Å on both sides. Coordinates are in Å from the middle of the defect's anions, or from the O that has most of a lone hole, as are a form's distances to the chosen site and to other forms. The film's change leaves out any atom that is added or taken out, with its bonds.", "film's_making": "The film is modelled by 8 cubic, periodic and stoichiometric cells of 168 atoms, with no surface and no hydrogen of their own. A learned potential cooled each from a melt, at 3 K/ps from 1,900 to 700 K, at no pressure. r²SCAN relaxed the cells to zero pressure, though a cube keeps a shear stress of about 1 GPa, and aged them: it put a vacancy (neutral, and +2) or a proton at each O, or a hydride beside each metal atom, relaxed, undid that and relaxed again, and kept any form that was over 0.04 eV lower with no O–O or metal–metal bond. A wider search can still find lower ones. A sputtered or ALD film isn't made so, and its structure may differ.", "known_errors": "At 30 sites of ten such defects in three compositions, r²SCAN's search was repeated with up to twice the starts and other random shakes. Of their 55 forms, 51 kept their energy within 0.05 eV. The other four differed by 0.3 to 0.5 eV (20 to 35% of r²SCAN's mean gap), two each way, so a search can miss a lower form. In cells four times as large, relaxed again in r²SCAN at the lower cutoff and with no new search, 55 formation energies moved by 0.13 eV, and 39 levels by 0.12 (root mean squares; both about 9% of that gap). Those of charged added O, of two holes and of two trapped electrons moved by up to 0.5. At the same structures, 16 r²SCAN levels differed in VASP by 0.04 eV, and 47 formation energies by 0.08 (root mean squares; 3 and 6% of that gap).", "lab_check": "No energy or level of this defect in an amorphous film was compared with a measurement, so those and their trends with composition are unchecked. In crystals, the enthalpies of making ZnF₂ and GaF₃ from their metals' oxides and F₂, with O₂ given off, were compared with measured ones, at 298 K and with r²SCAN's harmonic modes. HSE06's were 2.5% off (0.05 eV for each F; a root mean square), within our bar of 0.2 eV, r²SCAN's and DD-PBE0's 3%, and HISS's 6%. HSE06's gap of amorphous InGaZnO₄ is 21% under measured ones, and DD-PBE0's and HISS's are 8 to 9% over.", "cell": {"atoms": "In24 Ga24 Zn24 O96", "side_Å": 12.9, "film's_density_g/cm³": 5.88}, "site": "cell 6, site 88, an O that was chosen at random, apart from its cell's others", "cell's_gap_eV": {"r²SCAN": 1.44, "HSE06": 2.57, "DD-PBE0": 3.51, "HISS": 3.5, "HSE06, relaxed": 2.64}, "calculated_static_permittivity_in_the_correction": 12.8, "charges": [{"charge": "−1", "starting_structures": "45", "it_is": "a fluoride ion", "its_anions": [{"atom": "F", "its_metals_(and_how_many_O_each_has)": "Ga at 1.93 Å (4 O), Zn at 2.12 Å (4 O), Zn at 2.23 Å (4 O)", "Bader_charge_e": -0.8}], "from_the_chosen_site_Å": 3.92, "film's_change": {"furthest_move": "O by 1.55 Å", "move_over_0.5_Å": "3 O", "bonds_broken": "1 In–O and 1 Zn–O", "bonds_made": "1 In–O, 2 Ga–O and 2 Zn–O"}, "atoms_within_3.5_Å_xyz": "F 0.00 0.00 0.00; Ga -1.10 0.32 -1.55; Zn -0.54 1.14 1.71; Zn 1.31 -1.33 1.22; O -2.33 -0.97 -0.69; O 0.26 1.65 -2.08; O 0.66 -0.11 2.67; O -1.37 2.45 0.57; O -0.49 -1.13 -2.59; O 0.68 -2.94 0.36; In -1.00 -2.79 -1.15; O 3.01 -0.21 1.12; O -2.14 0.00 2.53; Zn -0.24 3.17 -1.04; O 2.49 -1.71 -1.66; In -2.82 -1.53 1.32", "its_own_atoms'_wavenumbers_cm⁻¹": [401, 250, 215], "formation_energy_eV": {"r²SCAN": -2.87, "HSE06": -2.83, "DD-PBE0": -3.26, "HISS": -3.37, "HSE06, relaxed": -2.85}, "of_which_the_images'_correction_in_r²SCAN_eV": 0.12, "to_add_for_a_free_energy_eV": {"against": "1 bar of F₂", "100 °C": 0.33}}], "note_on_the_runs": "A run of rough relaxations has up to four, with the time of all and the steps of the longest.", "run_times": ["rough r²SCAN relaxations of a search, in our DFT code, 13 runs (168 to 169 atoms): 67 to 1,749 s each on 4 vCPUs (AMD EPYC, Intel Xeon).", "relaxations with a learned potential, and not DFT (169 atoms): 6 s on one shared H100.", "r²SCAN relaxation and single point, in our DFT code, 2 runs (168 to 169 atoms): 199 to 262 s each on 8 vCPUs (AMD EPYC, Intel Xeon).", "single points in HSE06, DD-PBE0, HISS, with the search for lower states, in our DFT code (169 atoms): 45 s on one H100.", "HSE06 relaxation and single point, in our DFT code (169 atoms): 28 s on one H100.", "r²SCAN force constants by finite differences, in our DFT code, 2 runs (168 to 169 atoms): 212 to 261 s each on 8 vCPUs (AMD EPYC, Intel Xeon).", "the molecule F₂ in each method, with its modes, in our DFT code (2 atoms): 213 s on 8 vCPUs (Intel Xeon).", "rough r²SCAN relaxations of a search, in our DFT code (168 atoms): 52 s on 8 vCPUs (AMD EPYC).", "single points in HSE06, DD-PBE0, HISS, with the search for lower states, in our DFT code (168 atoms): 43 s on one H200.", "HSE06 relaxation and single point, in our DFT code (168 atoms): 27 s on one H200.", "single points in r²SCAN, HSE06, DD-PBE0, HISS, with the search for lower states, in our DFT code (168 atoms): 142 s on one H200.", "single points in HSE06, with the search for lower states, in our DFT code (168 atoms): 34 s on one H200."]}